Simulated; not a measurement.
{"material": "amorphous SiO₂/largely crystalline HfO₂ with an oxide layer of 50% Dy and 50% Zr, at 10.9×10¹⁴ cations/cm²", "family": "thinner and thicker dipole layers between amorphous silica and largely crystalline hafnia", "design": {"dopant": "Dy", "codopant": "Zr", "share": 50, "cations": 12}, "added_cations_1e14_per_cm2": {"Dy": 5.44, "Zr": 5.44}, "method": "Learned potentials made this structure. NEP89 quenched the two films, and PET-MAD relaxed them, and then, with every mass set to 25 u, melted the middle of the stack at 5000 K, held it at 3200 K for 4.5 ps, cooled it to 1400 K in 9 ps and then to 100 K, and relaxed it. r²SCAN in our DFT code at 500 eV (PAW, Γ point, dipole correction) then relaxed it for up to 12 steps, towards 0.12 eV/Å. Atoms tagged 0 stayed where the potentials put them, and those tagged 2 moved as one body. The undoped stacks' and crystalline oxides' values were calculated beforehand in our DFT code, with the same PAW files. A threshold shift is the vacuum step of a blank, which is the same stack with a layer of HfO₂, less this stack's. The learned potential is poor for open 4f shells, so it melted Y in place of Dy, and only the DFT relaxation tells the two apart. There Dy is trivalent, with its 4f electrons held in the core, so their levels are left out of the gap. The blank's layer has as many cations as this one. What HSE06 adds to the blank is taken from a blank with eight. No cell was tested for whether bonds still join the silica to the hafnia.", "check_against_measurements": "At this dose the method failed its check. With La, Al and Y, mean shifts from the blank were 0.37 V off, where predicting no shift gives 0.29, though the three came out in the measured order. From the stack with no layer, which wasn't the check's zero, they were 0.20 V off. The measured values were interpolated or scaled from other doses, and the other elements and quantities are unchecked at this one. Measured with Dy alone, in other stacks: about −0.25 V from a 1 nm cap, of which an unknown share reached the interface (Van Elshocht et al., Journal of Vacuum Science and Technology B 27, 209, 2009). No measured shift was compared for Zr.", "limits": "There is no silicon channel, gate metal or fixed charge, and the layer was put at the interface by hand. The potentials have no explicit long-range electrostatics. PET-MAD's energies favour large dipoles more than r²SCAN's do, so it probably exaggerates differences between layers. The slab's free faces can set its gap. The melt's height is fixed by an assumed volume for each oxide, which the added thickness mostly repeats.", "note": "This is one small glass. Its step scatters from glass to glass by 0.6 to 1.2 V, depending on the layer, so only the mean of many is a prediction. A state's shares are as our DFT code divides it among the atoms, and another division would give other shares.", "caution": "Some of these results are doubtful; see the notes after them.", "zero_of_the_shifts": "The blank only adds HfO₂ to HfO₂, which should shift nothing, yet its vacuum step lies 0.41 ± 0.05 V from that of the stack with no layer, for an unknown cause. So the zero of these shifts is unsure by about that much, and those from the blank were mostly more negative than the measured ones. This layer's mean shift is negative from the blank and positive from the stack with no layer, so the calculation doesn't show which way it moves a threshold.", "threshold_shift_of_all_cells_V": {"mean": -0.297, "standard_error": 0.068, "cells": 128, "mean_from_the_stack_with_no_layer": 0.113}, "r2SCAN": {"vacuum_step_hafnia_less_silica_eV": -2.249, "slab_gap_eV": 3.342, "highest_filled_state_shares": {"Si": 0.05, "O": 0.95, "Hf": 0.0, "Zr": 0.0, "Dy": 0.0}, "lowest_empty_state_shares": {"Si": 0.0, "O": 0.39, "Hf": 0.6, "Zr": 0.01, "Dy": 0.0}, "threshold_shift_V": 0.746, "largest_force_left_eV_per_angstrom": 0.064, "dopants": {"Dy": {"effective_coordination_number": 5.2, "oxygen_bond_angstrom": 2.255, "share_of_its_oxygens_on_Si": 0.35, "share_of_its_oxygens_on_Hf": 0.42}, "Zr": {"effective_coordination_number": 5.14, "oxygen_bond_angstrom": 2.074, "share_of_its_oxygens_on_Si": 0.47, "share_of_its_oxygens_on_Hf": 0.33}}, "Si_O_Si_bridges": 40, "oxygens_on_one_Si": 16, "O_O_bonds": 0}, "structure_from_the_learned_potentials": {"cell_angstrom": [10.5, 10.5, 30.0], "elements": "Si O O Si O O Si O O O O O O O O O O O Si Si O Si O O O O Si Si O O Si O O Si Si O Si O Si Si O O O O Si Si O O O O O O O Si Si O O O Si Si Si O O Si O O O Si O O O Si O O O O Hf O O O O Hf O O O O Hf O O O O O O Hf O Hf O O Hf O O O O Hf Hf Hf Hf Hf O Hf Hf Hf Hf O Hf Hf Hf O Hf O O O O Hf O Hf O O O O O O O O O O Hf O O Hf O Hf O O O Zr O Dy O O O O Dy Dy Zr O O O O Zr O O Zr O O Zr Dy O Dy O Dy O Zr O O O O", "tags": "001001101000110110010000100110111011001001111000011011011100100101110101111211211112112222121222212212221121211121221122111221112212122211222112111111111111111111111111111111111", "positions_angstrom": [[9.808, 4.388, 5.81], [6.827, 3.411, 7.604], [6.481, 6.504, 11.844], [0.954, 9.727, 6.258], [6.502, 7.398, 5.262], [4.912, 6.464, 9.811], [2.898, 4.485, 8.939], [2.878, 5.903, 8.166], [8.752, 7.698, 9.617], [0.759, 0.532, 5.272], [5.803, 4.938, 5.814], [9.678, 7.114, 7.266], [4.838, 4.567, 11.964], [5.405, 9.915, 10.049], [9.866, 4.404, 7.425], [3.368, 8.324, 9.272], [9.868, 1.807, 11.888], [4.779, 7.23, 7.099], [6.358, 0.833, 6.246], [9.039, 0.531, 10.99], [8.28, 4.0, 5.416], [10.03, 7.358, 5.702], [0.396, 3.266, 5.317], [7.738, 0.859, 7.144], [6.45, 4.408, 9.943], [0.888, 8.255, 5.576], [6.811, 3.658, 6.008], [9.675, 7.948, 11.004], [1.973, 1.284, 13.948], [4.859, 0.7, 6.962], [0.035, 4.101, 8.811], [3.968, 3.839, 14.434], [5.927, 1.669, 13.764], [3.263, 0.778, 7.396], [5.835, 3.354, 8.875], [2.568, 5.105, 10.484], [3.914, 7.117, 8.442], [10.159, 9.804, 7.28], [6.893, 0.487, 13.076], [6.037, 6.415, 6.457], [4.265, 3.652, 8.423], [0.462, 4.502, 11.833], [5.79, 1.915, 9.556], [1.577, 3.563, 8.667], [4.58, 5.024, 13.505], [0.844, 1.93, 6.122], [7.196, 6.24, 7.616], [6.655, 10.052, 5.264], [10.175, 5.834, 5.136], [4.033, 1.155, 11.469], [0.175, 5.566, 9.463], [2.39, 1.992, 6.685], [0.704, 7.255, 11.12], [4.667, 0.82, 9.994], [7.415, 8.677, 5.659], [9.769, 9.592, 11.314], [9.593, 3.319, 9.894], [3.362, 0.923, 8.994], [9.21, 0.554, 7.791], [8.287, 7.394, 8.034], [9.658, 3.535, 11.516], [6.299, 2.237, 5.401], [8.869, 8.301, 5.014], [1.058, 5.673, 10.805], [10.222, 1.77, 7.322], [8.462, 4.218, 12.334], [7.566, 0.733, 11.595], [5.694, 5.468, 10.882], [7.6, 8.695, 7.301], [9.064, 0.631, 9.396], [2.43, 9.941, 6.926], [9.192, 3.724, 15.819], [9.754, 2.71, 20.953], [9.837, 7.89, 20.888], [6.2, 5.667, 21.121], [6.225, 8.992, 24.974], [6.343, 4.147, 19.293], [6.255, 2.838, 21.048], [2.727, 8.995, 24.976], [2.35, 0.942, 16.912], [0.964, 5.385, 19.273], [9.542, 9.446, 19.628], [4.656, 2.053, 16.324], [4.472, 6.59, 22.972], [4.841, 8.397, 20.017], [8.042, 0.33, 19.36], [4.47, 2.592, 24.548], [9.723, 6.554, 24.933], [0.973, 9.314, 23.163], [2.723, 3.74, 24.986], [8.0, 5.535, 19.171], [6.221, 1.299, 24.919], [6.254, 9.843, 17.342], [2.724, 10.429, 23.443], [0.966, 1.344, 22.963], [6.225, 10.43, 23.446], [4.469, 1.339, 22.962], [1.842, 7.837, 15.77], [9.725, 10.434, 23.449], [9.725, 8.997, 24.981], [9.731, 5.378, 21.239], [4.474, 9.312, 23.157], [7.974, 1.343, 22.967], [4.475, 7.846, 24.553], [0.959, 1.514, 20.782], [7.988, 1.689, 20.868], [0.971, 2.592, 24.553], [2.65, 4.06, 19.429], [6.218, 3.74, 24.976], [1.006, 6.719, 20.785], [8.125, 6.636, 20.824], [9.786, 4.065, 19.311], [7.976, 7.846, 24.553], [7.624, 8.291, 19.789], [6.222, 5.18, 23.452], [2.722, 5.181, 23.458], [4.338, 6.665, 20.884], [4.071, 5.806, 19.108], [0.974, 7.848, 24.558], [9.722, 1.301, 24.924], [0.98, 2.816, 19.165], [4.472, 0.426, 19.218], [6.179, 4.331, 17.188], [9.724, 5.184, 23.459], [7.977, 6.592, 22.971], [4.264, 0.191, 17.056], [9.702, 0.202, 21.327], [6.204, 0.247, 21.251], [7.974, 4.066, 23.166], [7.978, 9.315, 23.16], [2.706, 5.335, 21.27], [2.724, 6.553, 24.929], [9.686, 4.046, 17.306], [2.719, 1.298, 24.914], [0.973, 4.067, 23.171], [6.227, 6.55, 24.924], [6.279, 9.731, 19.4], [2.669, 7.881, 21.246], [4.469, 4.063, 23.161], [7.972, 2.594, 24.553], [9.721, 3.743, 24.985], [4.51, 1.735, 20.846], [2.694, 2.665, 21.001], [0.97, 6.595, 22.975], [8.727, 5.084, 15.049], [10.481, 1.191, 14.05], [2.574, 4.392, 17.347], [1.096, 9.617, 17.047], [9.494, 9.121, 17.644], [4.144, 9.918, 15.2], [10.492, 2.924, 15.072], [9.005, 7.288, 12.313], [4.599, 8.386, 11.157], [2.454, 2.846, 15.883], [7.946, 6.03, 13.353], [6.08, 5.129, 14.337], [7.614, 7.583, 15.001], [10.333, 10.312, 15.371], [0.93, 10.44, 19.374], [3.917, 0.484, 13.301], [3.242, 9.065, 17.792], [4.483, 7.029, 16.143], [6.001, 3.122, 15.396], [5.777, 9.819, 12.924], [1.412, 7.904, 19.052], [3.449, 8.052, 14.67], [2.701, 6.621, 17.502], [3.234, 9.147, 12.854], [8.176, 9.527, 15.884], [3.857, 6.46, 13.446], [6.476, 6.325, 16.343], [8.209, 0.288, 14.028], [2.843, 9.312, 19.815], [7.937, 2.983, 19.205], [4.514, 3.17, 19.293], [7.939, 2.671, 15.685], [2.755, 0.207, 21.313]]}, "structure_after_r2SCAN": {"cell_angstrom": [10.5, 10.5, 30.0], "elements": "Si O O Si O O Si O O O O O O O O O O O Si Si O Si O O O O Si Si O O Si O O Si Si O Si O Si Si O O O O Si Si O O O O O O O Si Si O O O Si Si Si O O Si O O O Si O O O Si O O O O Hf O O O O Hf O O O O Hf O O O O O O Hf O Hf O O Hf O O O O Hf Hf Hf Hf Hf O Hf Hf Hf Hf O Hf Hf Hf O Hf O O O O Hf O Hf O O O O O O O O O O Hf O O Hf O Hf O O O Zr O Dy O O O O Dy Dy Zr O O O O Zr O O Zr O O Zr Dy O Dy O Dy O Zr O O O O", "tags": "001001101000110110010000100110111011001001111000011011011100100101110101111211211112112222121222212212221121211121221122111221112212122211222112111111111111111111111111111111111", "positions_angstrom": [[9.808, 4.388, 5.81], [6.827, 3.411, 7.604], [6.332, 6.41, 11.83], [0.954, 9.727, 6.258], [6.502, 7.398, 5.262], [4.894, 6.392, 9.738], [2.89, 4.485, 8.932], [2.878, 5.903, 8.166], [8.725, 7.67, 9.629], [0.759, 0.532, 5.272], [5.803, 4.938, 5.814], [9.678, 7.114, 7.266], [4.818, 4.337, 11.767], [5.542, 9.838, 9.797], [9.866, 4.404, 7.425], [3.38, 8.324, 9.273], [9.778, 1.69, 11.808], [4.779, 7.23, 7.099], [6.358, 0.833, 6.246], [8.972, 0.428, 10.946], [8.28, 4.0, 5.416], [10.03, 7.358, 5.702], [0.396, 3.266, 5.317], [7.738, 0.859, 7.144], [6.504, 4.403, 9.87], [0.888, 8.255, 5.576], [6.811, 3.658, 6.008], [9.611, 7.854, 11.043], [1.886, 0.889, 13.7], [4.859, 0.7, 6.962], [0.038, 4.058, 8.791], [3.857, 3.411, 14.149], [5.805, 1.363, 13.603], [3.263, 0.778, 7.396], [5.832, 3.334, 8.858], [2.521, 5.062, 10.487], [3.914, 7.117, 8.442], [10.159, 9.804, 7.28], [6.814, 0.25, 12.919], [6.037, 6.415, 6.457], [4.265, 3.652, 8.423], [0.397, 4.379, 11.825], [5.791, 1.906, 9.559], [1.584, 3.559, 8.63], [4.436, 4.674, 13.307], [0.844, 1.93, 6.122], [7.196, 6.24, 7.616], [6.655, 10.052, 5.264], [10.175, 5.834, 5.136], [4.097, 0.835, 11.383], [0.124, 5.505, 9.497], [2.39, 1.992, 6.685], [0.63, 7.158, 11.199], [4.742, 0.707, 9.882], [7.415, 8.677, 5.659], [9.708, 9.515, 11.392], [9.614, 3.204, 9.823], [3.377, 0.909, 8.985], [9.21, 0.554, 7.791], [8.287, 7.394, 8.034], [9.603, 3.416, 11.44], [6.299, 2.237, 5.401], [8.869, 8.301, 5.014], [1.005, 5.588, 10.84], [10.222, 1.77, 7.322], [8.342, 4.077, 12.152], [7.472, 0.617, 11.47], [5.647, 5.376, 10.801], [7.6, 8.695, 7.301], [9.076, 0.52, 9.378], [2.43, 9.941, 6.926], [9.102, 3.359, 15.51], [9.605, 2.253, 20.618], [9.67, 7.43, 20.565], [6.033, 5.207, 20.748], [6.067, 8.528, 24.612], [6.22, 3.707, 19.008], [6.116, 2.377, 20.72], [2.569, 8.53, 24.614], [2.189, 0.543, 16.609], [0.818, 4.97, 18.906], [9.391, 8.988, 19.304], [4.486, 1.634, 16.021], [4.314, 6.125, 22.61], [4.685, 7.95, 19.67], [7.886, -0.123, 19.008], [4.312, 2.127, 24.186], [9.565, 6.089, 24.571], [0.815, 8.849, 22.801], [2.565, 3.276, 24.624], [7.859, 5.095, 18.832], [6.063, 0.834, 24.557], [6.084, 9.355, 17.03], [2.566, 9.964, 23.081], [0.808, 0.879, 22.601], [6.067, 9.965, 23.084], [4.311, 0.874, 22.601], [1.57, 7.453, 15.46], [9.567, 9.969, 23.087], [9.567, 8.532, 24.619], [9.582, 4.924, 20.882], [4.316, 8.847, 22.795], [7.816, 0.878, 22.605], [4.317, 7.381, 24.191], [0.817, 1.075, 20.432], [7.847, 1.228, 20.513], [0.813, 2.127, 24.191], [2.508, 3.627, 19.078], [6.06, 3.276, 24.614], [0.844, 6.274, 20.438], [7.974, 6.189, 20.476], [9.646, 3.62, 18.983], [7.818, 7.381, 24.192], [7.465, 7.836, 19.453], [6.064, 4.716, 23.09], [2.564, 4.716, 23.097], [4.168, 6.223, 20.519], [3.837, 5.426, 18.74], [0.816, 7.383, 24.196], [9.564, 0.836, 24.562], [0.839, 2.387, 18.838], [4.328, -0.007, 18.889], [5.979, 3.99, 16.948], [9.566, 4.719, 23.098], [7.819, 6.127, 22.609], [4.086, -0.211, 16.765], [9.541, -0.254, 20.979], [6.052, -0.211, 20.91], [7.816, 3.601, 22.804], [7.82, 8.85, 22.799], [2.548, 4.881, 20.919], [2.566, 6.088, 24.567], [9.602, 3.614, 17.006], [2.561, 0.834, 24.552], [0.815, 3.602, 22.809], [6.069, 6.085, 24.562], [6.125, 9.278, 19.072], [2.51, 7.429, 20.896], [4.311, 3.598, 22.799], [7.814, 2.13, 24.191], [9.563, 3.278, 24.623], [4.356, 1.296, 20.506], [2.546, 2.222, 20.66], [0.812, 6.13, 22.613], [8.772, 4.759, 14.771], [10.388, 0.74, 13.775], [2.403, 3.962, 17.017], [0.922, 9.218, 16.747], [9.331, 8.708, 17.334], [4.016, 9.463, 14.955], [10.365, 2.475, 14.798], [8.874, 7.181, 12.304], [4.766, 8.336, 11.027], [2.285, 2.437, 15.552], [7.835, 5.815, 13.268], [5.9, 4.836, 14.198], [7.408, 7.183, 14.892], [10.21, 9.829, 15.048], [0.77, 10.018, 19.038], [3.834, 0.168, 13.179], [3.039, 8.649, 17.473], [4.163, 6.633, 15.875], [5.832, 2.813, 15.181], [5.789, 9.513, 12.764], [1.183, 7.501, 18.736], [3.182, 7.658, 14.365], [2.366, 6.18, 17.17], [3.207, 8.836, 12.612], [8.023, 9.134, 15.623], [3.552, 6.009, 13.275], [6.127, 6.052, 16.223], [8.116, 0.02, 13.863], [2.676, 8.862, 19.475], [7.799, 2.534, 18.865], [4.374, 2.756, 18.978], [7.775, 2.413, 15.406], [2.605, -0.238, 20.961]]}, "notes_on_the_results": {"known_limit": "Where our DFT code holds a lanthanide's 4f shell in the core, it uses pslibrary's PAW files with an added f projector. That projector was set by agreement with VASP, so a repeat in VASP isn't wholly independent. "}, "run_times": ["melt and quench of 2 cells with the learned potential PET-MAD, 64 runs (177 atoms): 2,281 to 5,021 s each on 4 vCPUs (AMD EPYC, Intel Xeon).", "r²SCAN relaxation in our DFT code, 128 runs (177 atoms): 111 to 1,542 s each on 16 vCPUs (AMD EPYC, Intel Xeon).", "HSE06 single point in our DFT code, 4 runs (177 atoms): 526 to 774 s each on 16 vCPUs (AMD EPYC)."]}